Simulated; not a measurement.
{"formula": "Ca2Au3In4", "space_group": "Pnma", "property": "orbital make-up of the electronic states", "method": {"name": "r²SCAN, with Löwdin's projections of the states", "program": "our DFT code", "known_error": "In our tests on 61 crystals, our DFT code and VASP agreed within 0.05 eV on a centre and 1 point on a share nine times in ten, but another choice of orbitals often changes a share by 10 to 60% of itself, and typically moves a centre by 0.1 eV, or by 0.3 for an early metal's d and 0.7 for a metal's p."}, "notes": ["Our DFT code projects the states on free atoms' orbitals, made orthogonal by Löwdin's method, and our own script averages over energy, so counts and shares are approximate.", "A shell's centre is the mean energy of the middle 80% of its filled states, over all its element's atoms, and its marks are the means around their 10% and 90% points. Its count includes its share of the bonds, so a formally empty shell has one too.", "Energies are from the Fermi level, and states are counted down to −12 eV, or −17 for In 5s and In 5p. A shell may have gaps between its marks, so its centre is a mean and needn't be a level. Weight in a distant band can pull a mark far out, and the centre too.", "Densities of states are of both spins, and are converged to about 5%, except beside narrow peaks and in dips. Those at the Fermi level are averaged over about 0.1 eV, so beside a steep edge they take in its tail.", "The rest of the states lies in shells that aren't named, such as most elements' outer s, or in no orbital, as between the atoms. Most metals' empty p shells aren't projected on, so their neighbours' counts and shares take in part of that weight.", "The empty d shell of Ca is projected on for the shares, and not for the counts.", "The d shell of Ca is wide enough to take in part of the neighbours' states, so its weight at the Fermi level can be too high.", "These states are calculated without spin–orbit coupling, which would split Au 5d and In 5p."], "values": {"filled_shells": {"Au 5d": {"electrons_per_atom": 9.7, "centre_eV": -5.02, "lower_mark_eV": -5.8, "upper_mark_eV": -4.2}, "In 5s": {"electrons_per_atom": 1.3, "centre_eV": -5.76, "lower_mark_eV": -8.8, "upper_mark_eV": -1.6}, "In 5p": {"electrons_per_atom": 2.5, "centre_eV": -3.12, "lower_mark_eV": -7.1, "upper_mark_eV": -0.5}}, "states_at_the_fermi_level_per_eV_per_atom": 0.4, "mean_states_per_eV_per_atom_in_ranges_from_the_fermi_level": {"−1.5 to 0 eV": 0.4, "−0.3 to 0 eV": 0.34, "0 to 0.3 eV": 0.35, "0 to 1.5 eV": 0.32}, "shares_at_the_fermi_level_percent": {"In 5p": 52, "Ca 3d": 19, "In 5s": 8, "Au 5d": 6, "the rest": 14}, "states_at_the_fermi_level_per_eV_per_atom_of_its_element": {"Ca 3d": 0.35, "Au 5d": 0.078, "In 5s": 0.068, "In 5p": 0.47}}, "structure": {"cell": {"a": 14.773, "b": 4.475, "c": 12.754}, "sites": [["Ca", "4c", 0.018, 0.25, 0.2133], ["Ca", "4c", 0.2905, 0.25, 0.0845], ["Au", "4c", 0.1211, 0.25, 0.4168], ["Au", "4c", 0.1308, 0.25, 0.7471], ["Au", "4c", 0.3761, 0.25, 0.578], ["In", "4c", 0.0051, 0.25, 0.5872], ["In", "4c", 0.0719, 0.25, 0.9603], ["In", "4c", 0.3026, 0.25, 0.3686], ["In", "4c", 0.3208, 0.25, 0.7828]], "relaxed_in": "r²SCAN", "starting_structure": "a measured one from the Crystallography Open Database"}, "ground_state": {"method": "r²SCAN", "program": "our DFT code", "energy_above_hull_meV_per_atom": 0, "magnetic_order": "none"}, "notes_on_the_results": {"notes": ["Within 1.5 eV of the Fermi level the density of states, per eV and atom and averaged over about 0.1 eV, is highest (0.45) at −0.80 eV. Within 1.5 eV of the Fermi level it is lowest (0.22) at +1.25 eV."]}, "run_times": {"this_property": ["Our DFT code, r²SCAN single point with density of states, 2 runs (36 atoms, 72 k-points, 450-point k-mesh for the density of states): 5.4 to 5.8 min each on 16 vCPUs (AMD EPYC).", "Of these, the runs added for the analysis of the shells (methods run: r²SCAN) used 93 vCPU-minutes.", "Of these, the runs added for the analysis of the Fermi level (methods run: r²SCAN) used 87 vCPU-minutes.", "A calculation may also rest on runs that weren't added for it."]}}